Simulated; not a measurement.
{"material": "amorphous SiO₂/largely crystalline HfO₂ with an oxide layer of Tl, at 10.9×10¹⁴ cations/cm²", "family": "thinner and thicker dipole layers between amorphous silica and largely crystalline hafnia", "design": {"dopant": "Tl", "codopant": null, "share": 50, "cations": 12}, "added_cations_1e14_per_cm2": {"Tl": 10.88}, "method": "Learned potentials made this structure. NEP89 quenched the two films, and PET-MAD relaxed them, and then, with every mass set to 25 u, melted the middle of the stack at 5000 K, held it at 3200 K for 4.5 ps, cooled it to 1400 K in 9 ps and then to 100 K, and relaxed it. r²SCAN at 500 eV (PAW, Γ point, dipole correction) then relaxed it for up to 12 steps, towards 0.12 eV/Å. Atoms tagged 0 stayed where the potentials put them, and those tagged 2 moved as one body. The undoped stacks' and crystalline oxides' values were calculated beforehand in the DFT code, with the same PAW files. A threshold shift is the vacuum step of a blank, which is the same stack with a layer of HfO₂, less this stack's. The blank's layer has as many cations as this one. What HSE06 adds to the blank is taken from a blank with eight. No cell was tested for whether bonds still join the silica to the hafnia.", "check_against_measurements": "At this dose the method failed its check. With La, Al and Y, mean shifts from the blank were 0.37 V off, where predicting no shift gives 0.29, though the three came out in the measured order. From the stack with no layer, which wasn't the check's zero, they were 0.20 V off. The measured values were interpolated or scaled from other doses, and the other elements and quantities are unchecked at this one. No measured shift was compared for Tl.", "limits": "There is no silicon channel, gate metal or fixed charge, and the layer was put at the interface by hand. The potentials have no explicit long-range electrostatics. PET-MAD's energies favour large dipoles more than r²SCAN's do, so it probably exaggerates differences between layers. The slab's free faces can set its gap. The melt's height is fixed by an assumed volume for each oxide, which the added thickness mostly repeats.", "note": "This is one small glass. Its step scatters from glass to glass by 0.6 to 1.2 V, depending on the layer, so only the mean of many is a prediction. A state's shares are as the DFT code divides it among the atoms, and another division would give other shares.", "zero_of_the_shifts": "The blank only adds HfO₂ to HfO₂, which should shift nothing, yet its vacuum step lies 0.41 ± 0.05 V from that of the stack with no layer, for an unknown cause. So the zero of these shifts is unsure by about that much, and those from the blank were mostly more negative than the measured ones.", "threshold_shift_of_all_cells_V": {"mean": -1.462, "standard_error": 0.076, "cells": 119, "mean_from_the_stack_with_no_layer": -1.042}, "r2SCAN": {"vacuum_step_hafnia_less_silica_eV": -1.245, "slab_gap_eV": 2.629, "highest_filled_state_shares": {"O": 0.63, "Si": 0.0, "Hf": 0.03, "Tl": 0.34}, "lowest_empty_state_shares": {"O": 0.22, "Si": 0.01, "Hf": 0.01, "Tl": 0.76}, "threshold_shift_V": -0.304, "largest_force_left_eV_per_angstrom": 0.328, "dopants": {"Tl": {"effective_coordination_number": 2.41, "oxygen_bond_angstrom": 2.483, "share_of_its_oxygens_on_Si": 0.29, "share_of_its_oxygens_on_Hf": 0.71}}, "Si_O_Si_bridges": 47, "oxygens_on_one_Si": 3, "O_O_bonds": 0}, "structure_from_the_learned_potentials": {"cell_angstrom": [10.5, 10.5, 31.0], "elements": "O Si O Si O O O Si O O Si Si O O Si Si O Si O Si O O O O O O Si O O Si Si O Si O O O O O O O O O Si O Si Si Si Si O O O O O O O O Si Si O O O O Si Si O O Si O O O O Si O O Hf O Hf O O O O O O O Hf Hf O Hf O O O O O O O O O O O Hf O Hf O O O Hf Hf O Hf O Hf O O O O Hf O O O O O Hf Hf Hf O Hf O Hf O O O O O Hf Hf O Hf Hf Hf O Hf O Hf O Tl O Tl Tl Tl Tl Tl O Tl O Tl Tl O Tl O Tl Tl O", "tags": "100110101110011100010110001110011100100000011001011110001000101100111110121121111111111222122111222222212111222122212121222111112221211222211122111111111111111111", "positions_angstrom": [[6.086, 1.343, 12.541], [8.084, 5.656, 6.851], [2.458, 1.23, 8.048], [0.796, 2.144, 13.292], [4.114, 6.126, 10.174], [4.621, 7.228, 5.756], [2.515, 3.216, 10.101], [8.967, 0.831, 7.436], [4.077, 7.339, 12.49], [5.835, 8.088, 10.68], [3.037, 3.384, 11.624], [7.81, 8.662, 7.053], [7.625, 8.585, 8.686], [8.222, 6.489, 10.863], [3.191, 6.396, 11.467], [6.62, 9.196, 9.786], [8.011, 5.58, 8.48], [2.859, 3.557, 6.018], [8.404, 7.239, 6.524], [7.404, 5.594, 11.955], [5.014, 1.647, 7.494], [10.387, 2.865, 12.168], [8.605, 4.739, 12.74], [6.356, 9.006, 6.421], [0.539, 3.223, 8.216], [4.599, 8.04, 8.22], [6.164, 2.73, 11.438], [9.448, 4.306, 10.266], [6.614, 6.7, 12.86], [5.016, 5.669, 6.17], [3.93, 6.607, 8.646], [7.347, 10.113, 10.899], [1.231, 7.405, 9.466], [2.765, 4.964, 12.125], [9.648, 1.973, 6.487], [4.716, 5.544, 7.748], [1.333, 0.899, 10.406], [10.43, 6.488, 9.204], [6.643, 5.344, 6.086], [5.637, 10.237, 9.01], [2.336, 6.854, 8.404], [2.965, 3.714, 7.63], [6.07, 1.26, 8.641], [6.424, 4.451, 11.424], [5.616, 7.871, 12.269], [10.417, 3.417, 6.697], [4.815, 8.59, 6.69], [9.917, 9.904, 12.86], [9.85, 0.458, 8.73], [9.972, 9.781, 11.24], [7.881, 2.484, 11.503], [2.307, 2.443, 12.756], [1.843, 7.16, 10.989], [3.967, 4.629, 5.424], [7.546, 1.38, 7.994], [0.984, 8.976, 9.295], [6.99, 0.017, 12.424], [3.644, 0.997, 6.905], [3.87, 9.921, 6.475], [9.304, 4.615, 6.466], [4.556, 3.027, 11.83], [1.226, 3.705, 5.715], [9.066, 5.758, 9.67], [9.066, 3.532, 11.621], [8.76, 9.914, 6.648], [3.258, 1.998, 5.659], [0.271, 10.342, 9.918], [8.389, 0.009, 13.254], [5.909, 2.212, 9.905], [0.505, 2.926, 14.678], [0.48, 0.561, 13.391], [2.073, 2.758, 8.582], [4.638, 4.222, 18.141], [3.212, 9.026, 23.755], [6.62, 0.952, 21.444], [8.833, 5.314, 21.372], [1.459, 7.912, 24.04], [9.793, 4.021, 19.18], [1.685, 7.688, 21.963], [8.388, 10.445, 21.49], [5.072, 5.219, 21.446], [9.876, 6.877, 19.347], [3.135, 6.858, 20.009], [6.55, 9.91, 19.862], [3.36, 8.85, 21.094], [3.132, 1.721, 21.369], [8.387, 7.712, 21.917], [10.21, 10.499, 25.143], [8.459, 4.096, 25.569], [4.958, 4.096, 25.576], [6.321, 1.927, 19.694], [8.461, 1.29, 25.518], [1.462, 9.35, 25.567], [7.164, 7.137, 19.68], [5.042, 2.483, 21.925], [3.704, 9.256, 19.157], [10.209, 9.026, 23.754], [8.458, 9.348, 25.569], [4.959, 6.539, 25.519], [3.211, 5.246, 25.145], [10.207, 1.249, 23.558], [3.212, 10.495, 25.146], [1.456, 6.54, 25.512], [8.452, 2.582, 21.95], [1.456, 1.292, 25.516], [10.301, 6.932, 21.366], [10.048, 3.556, 21.138], [6.914, 4.62, 19.874], [6.71, 10.497, 25.145], [3.212, 3.776, 23.754], [8.458, 2.661, 24.043], [1.985, 10.464, 21.341], [6.706, 3.777, 23.756], [3.211, 1.249, 23.563], [4.96, 9.347, 25.572], [10.446, 0.38, 21.548], [6.704, 6.5, 23.563], [3.674, 1.762, 19.383], [6.707, 9.028, 23.753], [10.234, 1.64, 20.097], [10.209, 6.498, 23.559], [8.458, 7.912, 24.043], [6.708, 5.245, 25.147], [3.049, 5.676, 21.561], [4.869, 7.826, 21.947], [8.436, 5.479, 18.865], [8.82, 9.47, 18.216], [5.129, 3.646, 19.974], [1.462, 4.098, 25.569], [3.211, 6.5, 23.562], [4.963, 1.29, 25.521], [6.018, 9.259, 13.035], [8.461, 6.537, 25.513], [4.97, 0.273, 18.948], [6.89, 6.126, 21.438], [10.211, 3.774, 23.754], [4.96, 7.909, 24.044], [1.461, 2.66, 24.042], [10.21, 5.246, 25.142], [0.969, 5.204, 21.288], [8.269, 8.895, 20.019], [10.307, 9.036, 20.644], [4.959, 2.659, 24.046], [6.708, 1.251, 23.561], [8.607, 2.86, 15.106], [3.136, 3.829, 20.692], [3.161, 2.693, 17.121], [5.926, 4.796, 16.098], [7.5, 10.115, 16.331], [3.296, 0.017, 11.073], [4.783, 7.164, 18.241], [1.238, 2.446, 21.973], [8.766, 1.87, 18.322], [8.064, 5.224, 16.995], [0.629, 8.859, 18.14], [1.552, 5.297, 18.536], [10.166, 8.547, 13.641], [3.889, 10.434, 15.065], [4.614, 0.102, 21.31], [0.789, 5.336, 14.094], [8.591, 7.441, 14.889], [5.206, 0.363, 17.001]]}, "structure_after_r2SCAN": {"cell_angstrom": [10.5, 10.5, 31.0], "elements": "O Si O Si O O O Si O O Si Si O O Si Si O Si O Si O O O O O O Si O O Si Si O Si O O O O O O O O O Si O Si Si Si Si O O O O O O O O Si Si O O O O Si Si O O Si O O O O Si O O Hf O Hf O O O O O O O Hf Hf O Hf O O O O O O O O O O O Hf O Hf O O O Hf Hf O Hf O Hf O O O O Hf O O O O O Hf Hf Hf O Hf O Hf O O O O O Hf Hf O Hf Hf Hf O Hf O Hf O Tl O Tl Tl Tl Tl Tl O Tl O Tl Tl O Tl O Tl Tl O", "tags": "100110101110011100010110001110011100100000011001011110001000101100111110121121111111111222122111222222212111222122212121222111112221211222211122111111111111111111", "positions_angstrom": [[6.13, 1.36, 12.556], [8.084, 5.656, 6.851], [2.458, 1.23, 8.048], [0.785, 2.157, 13.314], [4.126, 6.135, 10.171], [4.621, 7.228, 5.756], [2.493, 3.238, 10.092], [8.967, 0.831, 7.436], [4.096, 7.355, 12.477], [5.856, 8.083, 10.668], [3.036, 3.388, 11.607], [7.81, 8.662, 7.053], [7.625, 8.585, 8.686], [8.197, 6.462, 10.858], [3.203, 6.402, 11.462], [6.628, 9.205, 9.787], [8.011, 5.58, 8.48], [2.859, 3.557, 6.018], [8.404, 7.239, 6.524], [7.355, 5.571, 11.942], [5.014, 1.647, 7.494], [10.31, 2.802, 12.212], [8.544, 4.716, 12.719], [6.356, 9.006, 6.421], [0.539, 3.223, 8.216], [4.599, 8.04, 8.22], [6.148, 2.718, 11.422], [9.489, 4.312, 10.284], [6.62, 6.698, 12.862], [5.016, 5.669, 6.17], [3.93, 6.607, 8.646], [7.356, 10.127, 10.89], [1.233, 7.403, 9.469], [2.82, 4.965, 12.126], [9.648, 1.973, 6.487], [4.716, 5.544, 7.748], [1.336, 0.908, 10.389], [10.43, 6.488, 9.204], [6.643, 5.344, 6.086], [5.637, 10.237, 9.01], [2.336, 6.854, 8.404], [2.965, 3.714, 7.63], [6.07, 1.26, 8.641], [6.341, 4.445, 11.445], [5.647, 7.862, 12.255], [10.417, 3.417, 6.697], [4.815, 8.59, 6.69], [9.922, 9.924, 12.869], [9.85, 0.458, 8.73], [9.972, 9.806, 11.246], [7.859, 2.511, 11.406], [2.279, 2.49, 12.75], [1.853, 7.158, 10.984], [3.967, 4.629, 5.424], [7.546, 1.38, 7.994], [0.984, 8.976, 9.295], [7.013, 0.026, 12.421], [3.644, 0.997, 6.905], [3.87, 9.921, 6.475], [9.304, 4.615, 6.466], [4.528, 2.947, 11.815], [1.226, 3.705, 5.715], [9.07, 5.75, 9.678], [9.051, 3.528, 11.62], [8.76, 9.914, 6.648], [3.258, 1.998, 5.659], [0.271, 10.345, 9.919], [8.399, 0.004, 13.257], [5.871, 2.214, 9.887], [0.595, 2.933, 14.717], [0.5, 0.56, 13.415], [2.073, 2.758, 8.582], [3.934, 3.295, 17.763], [2.542, 8.14, 23.417], [5.989, 0.103, 21.113], [8.135, 4.446, 20.992], [0.79, 7.026, 23.703], [9.094, 3.191, 18.8], [1.036, 6.792, 21.621], [7.747, 9.572, 21.198], [4.378, 4.335, 21.123], [9.144, 6.076, 19.039], [2.482, 5.973, 19.668], [5.933, 9.052, 19.551], [2.722, 7.986, 20.754], [2.468, 0.844, 21.025], [7.72, 6.837, 21.589], [9.54, 9.613, 24.806], [7.789, 3.21, 25.232], [4.288, 3.21, 25.239], [5.66, 1.071, 19.358], [7.792, 0.405, 25.181], [0.792, 8.464, 25.229], [6.463, 6.316, 19.358], [4.37, 1.62, 21.582], [3.124, 8.367, 18.823], [9.539, 8.14, 23.416], [7.788, 8.462, 25.232], [4.289, 5.653, 25.182], [2.541, 4.36, 24.808], [9.537, 0.363, 23.221], [2.542, 9.61, 24.808], [0.787, 5.654, 25.174], [7.766, 1.708, 21.603], [0.786, 0.406, 25.178], [9.634, 6.057, 21.04], [9.343, 2.673, 20.742], [6.192, 3.801, 19.5], [6.04, 9.611, 24.808], [2.542, 2.89, 23.417], [7.788, 1.775, 23.706], [1.336, 9.59, 20.983], [6.036, 2.891, 23.418], [2.542, 0.364, 23.226], [4.29, 8.461, 25.235], [9.792, -0.464, 21.214], [6.034, 5.614, 23.226], [3.03, 0.849, 19.046], [6.037, 8.142, 23.416], [9.518, 0.763, 19.736], [9.539, 5.613, 23.221], [7.788, 7.026, 23.705], [6.038, 4.359, 24.81], [2.377, 4.8, 21.232], [4.216, 6.939, 21.605], [7.74, 4.653, 18.552], [8.187, 8.663, 17.918], [4.45, 2.774, 19.626], [0.792, 3.212, 25.231], [2.541, 5.614, 23.224], [4.293, 0.404, 25.184], [6.021, 9.27, 13.004], [7.791, 5.652, 25.176], [4.388, -0.601, 18.602], [6.172, 5.279, 21.095], [9.541, 2.888, 23.416], [4.29, 7.023, 23.707], [0.791, 1.775, 23.704], [9.541, 4.36, 24.805], [0.282, 4.324, 20.914], [7.634, 8.031, 19.728], [9.67, 8.171, 20.334], [4.289, 1.773, 23.708], [6.038, 0.365, 23.224], [8.53, 2.828, 15.047], [2.442, 2.96, 20.315], [2.434, 1.652, 16.85], [5.277, 3.888, 15.818], [6.635, 8.318, 16.151], [3.318, -0.021, 10.97], [4.092, 6.274, 17.908], [0.554, 1.556, 21.62], [8.038, 0.804, 17.843], [7.331, 4.602, 16.656], [0.008, 8.018, 17.916], [0.931, 4.287, 18.269], [10.213, 8.552, 13.612], [3.777, 10.212, 14.504], [3.966, -0.767, 20.983], [2.055, 4.772, 14.784], [9.546, 6.722, 14.625], [4.754, -0.592, 16.671]]}, "run_times": ["melt and quench of 2 cells with the learned potential PET-MAD, 64 runs (162 atoms): 2,665 to 5,609 s each on 4 vCPUs (AMD EPYC, Intel Xeon).", "r²SCAN relaxation, 119 runs (162 atoms): 107 to 829 s each on 16 vCPUs (AMD EPYC, Intel Xeon).", "HSE06 single point, 4 runs (162 atoms): 426 to 900 s each on 16 vCPUs (AMD EPYC, Intel Xeon)."]}